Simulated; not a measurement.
{"formula": "CsCe2S6", "space_group": "Immm", "property": "magnetic ground state among collinear orders", "method": {"name": "r²SCAN+rVV10", "program": "dft", "known_error": "On compounds of Ce, Yb and the actinides in our tests, it told rightly whether a magnet has a net moment or is an antiferromagnet in 29 of 41, and gave moments to 30 of 43 that have no magnetic order. Its competing phases and elements may have used any of our builds. Put on one zero, their energies agreed within 0.13 meV per atom in nine of ten, but about one magnetic run in fifty ended in another state."}, "notes": ["The moments are spins alone, and a site's is that within a sphere whose radius is about 0.4 of its atom's shortest bond.", "A label such as S1 counts that element's sites, in the structure's order.", "The polarisation is averaged over about 0.1 eV.", "r²SCAN leaves the 4f electron of trivalent Ce at the Fermi level, which can make an insulator a metal. A partly filled 4f shell has several states in r²SCAN, and a calculation can end in one that is up to 0.1 eV per atom above the lowest.", "r²SCAN+rVV10 can give a metal moments that are too large, or that the real one lacks, and can choose the wrong order.", "The moment on Ce is the spin alone, without the orbital moment, which opposes the spin and is usually larger."], "caution": "Some of these results are doubtful; see the notes after them.", "structure": {"cell": {"a": 4.092, "b": 5.42, "c": 23.216}, "sites": [["Cs", "2a", 0, 0, 0], ["Ce", "4i", 0, 0, 0.191], ["S", "4j", 0.5, 0, 0.2733], ["S", "8l", 0, 0.3072, 0.3841]], "relaxed_in": "r²SCAN+rVV10", "starting_structure": "a calculated one, made by putting other elements into a structure from the Materials Project or the Crystallography Open Database and relaxing it with the learned potential PET-OMat"}, "values": {"magnetic_order": "ferromagnetic", "kind_of_order_is_decided_in_this_method": false, "net_moment_μB_per_formula_unit": 1.0, "magnetisation_T": 0.045, "site_moments_μB": {"Ce": 0.54, "S1": -0.03}, "spin_polarisation_at_fermi_level_percent": 100, "whole_band_gap_of_the_insulating_spin_eV": 1.75, "list_of_orders": [{"order": "spins opposed in none of the Ce–Ce pairs at 4.09 Å, none at 4.36 Å, none at 5.42 Å and all at 8.87 Å", "energy_meV_per_magnetic_atom": 0.0}, {"order": "parallel spins", "energy_meV_per_magnetic_atom": 0}, {"order": "spins opposed in none of the Ce–Ce pairs at 4.09 Å, half at 4.36 Å, all at 5.42 Å and all at 8.87 Å", "energy_meV_per_magnetic_atom": 0.2}, {"order": "spins opposed in none of the Ce–Ce pairs at 4.09 Å, half at 4.36 Å, all at 5.42 Å and none at 8.87 Å", "energy_meV_per_magnetic_atom": 0.2}]}, "ground_state": {"method": "r²SCAN+rVV10", "program": "dft", "energy_above_hull_meV_per_atom": 15}, "notes_on_the_results": {"notes": ["By their coarse meshes of k-points, the list's energies can be several meV off.", "The crystal lies 15 meV per atom above another structure of this formula, one built by analogy with a form of CsTh₂Te₆, in space group Amm2.", "The magnetic order is undecided, since the lowest states are too close to rank with confidence. One of them has opposed spins and no net moment, and the values are for another. The pairs that S bridges at over 140° are Ce–S–Ce at 5.42 Å (146°).", "This is the lowest state found from 12 collinear starts. The list's distances and energies, per Ce, are from rougher runs with fewer k-points, on the structure relaxed from parallel spins. With the full k-points, and relaxed only where that promised a gain, the best other state lies within 0.1 meV per Ce of it. The list leaves out further states, from +0.5 up.", "It is a half-metal, with its gap in the minority spin."]}}